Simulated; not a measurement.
{"title": "CH₃F breaking its C–F bond, on bare Si₀.₅Ge₀.₅(100), with buckled dimers (p(2×2))", "sort": "an etchant's dissociation", "process": "chemical etching, by neutral molecules or atoms in a vacuum, with no ions, light or solvent", "equation": "the surface + CH₃F(g) → CH₃ (on 1 Ge) + F (on 1 Si)", "notation": "A star marks an atom that is bound to the rest of the solid, a dot a dangling bond, and (g) one molecule or atom in the gas.", "surface": "bare Si₀.₅Ge₀.₅(100), with buckled dimers (p(2×2)).", "molecules": ["CH₃F, fluoromethane"], "series": [{"series": "A molecule breaks one of its bonds on a bare surface (the surface: bare Si₀.₅Ge₀.₅(100), with buckled dimers (p(2×2)))", "what_changes": "the etchant", "here": "CH₃F"}, {"series": "A molecule breaks one of its bonds on a bare surface (the etchant: CH₃F)", "what_changes": "the surface and its site", "here": "bare Si₀.₅Ge₀.₅(100), with buckled dimers (p(2×2))"}], "method": {"slab": "The slab was cut from the bulk crystal, with 7 atomic layers and an H-capped back. The lowest 2 layers and their H are held. For this record DFT relaxed all but the 32 held atoms of the slab's 72 (Ge₂₈Si₂₈H₁₆), in a periodic cell of 11.07 by 11.07 Å at 90° (1.22 nm²) that is 25 Å high. The cell's sides and the held atoms' places were set beforehand, with our DFT code, another plane-wave PAW code.", "dft": "Plane-wave PAW DFT in VASP 6.6.1, with a cutoff of 500 eV, a 2×2 mesh of k-points shifted from Γ by 0.5 and 0.5 of a step, Gaussian smearing of 0.01 eV and a dipole correction. Each gas is one molecule in a box, at the same cutoff. The PAW datasets are VASP's C_GW_new, F_GW_new, Ge_GW, Ge_d, H_GW and Si, whose projectors are applied in real space on slabs. Of an element's two, the one with the d shell as valence is for its atoms in the bonds that the search named, those that leave, those bound to N, O or F before the step, and a gas's. Structures were converged on r²SCAN+rVV10's own forces, to 0.03 eV/Å unless a doubt says otherwise, by our optimiser, in which a learned potential only chooses the next point. Each energy is then a single point from a fresh start, with its total moment held at a whole number. Where a closed shell on a slab had orbitals that polarise easily, or a narrow gap, a start with opposed moments was tried too, and a triplet if that won, if the gap was narrow or, in r²SCAN+rVV10, if one atom had filled and empty levels close together. A molecule with a small gap was tried at other total moments. Other methods began from r²SCAN+rVV10's moments, and on a slab kept an open shell's total. The lowest state is given, and that search can miss a lower one. The values in HSE06-D3(BJ), rev-vdW-DF2 and RPBE are such single points on r²SCAN+rVV10's structures, and not those methods' own minima or saddles. RPBE has no dispersion term, so can put a state that dispersion binds, as it does a large adsorbed molecule, far too high. Short launches in RPBE start each run, seed its spins, and print the charges of r²SCAN+rVV10's orbitals, which they then hold still. Their energies and forces, of which VASP can warn, aren't used. HSE06's exact exchange is on VASP's coarser grid (PRECFOCK = Fast), which by an estimate puts about 1% of such cases off by 0.02 to 0.05 eV, or over 10% of a small value.", "search": "Paths were searched with the potential PET-MAD (PET-MAD-S 1.6, learned from r²SCAN without spin), with D3(BJ) added. From 16 choices of reacting atoms it relaxed 101 poses with the bonds half made, tried to climb from 16 of them to saddles, and drove the bonds from 10 other starts, and found 18 paths, repeats included. The choices were of these sorts: with only F drawn to Ge; with only F drawn to Si; with F drawn to Si and C to Ge; with F drawn to Ge and C to Si; with F drawn to Ge and C to Ge. 6 of the lowest paths were then tried in DFT. The record gives one that runs downhill from the gas if there is one, and otherwise the lowest, preferring those without side reactions. Each saddle has a negative curvature in DFT, and was followed down on both sides. A lower path, or another reaction altogether, may exist. Any barrier between the gas and the path's start wasn't searched for in DFT. Beside those counts, a second search from 40 new starts, with another learned potential, offered DFT no further path. The lowest product was also sought by a second search, from new starts.", "zero_point_terms": "They are harmonic, from the vibrations of 11 atoms at and around the reacting bonds, with all the others held. DFT's are from central differences of 0.03 Å, which soften the turning of an X–H, so that a free H₂'s or HF's reads up to about 200i cm⁻¹. "}, "known_errors": ["This sort of step hasn't been checked against measurements. Where 17 saddles from the same search were set against experiments, mostly for small molecules on silicon and metals, r²SCAN+rVV10's energy from the gas was off by 0.38 eV on average (70% of their mean size), and too low in 16. These checks, and any counts of repeated searches, are from calculations in our DFT code, another code. The quickest 26 of 28 steps that were searched afresh in both codes had the same sort of outcome, though in one a search found only a part of the path. Their r²SCAN+rVV10 barriers and other energies differed by a mean 0.018 eV (under 2%), and by at most 0.05 eV but for two reaction energies (0.13 and 0.28 eV), whose searches probably found different products. The other 2 weren't compared.", "In a random 44 steps with a whole barrier, a harder search from another seed moved that by a mean 0.04 eV (3%), and lowered no highest saddle by over 0.05 eV, but in two it found only a barrier 0.3 or 0.5 eV (5 or 48%) higher. Of eight with a partial or stray path, it lowered one by 1.05 eV (75% of those barriers' mean). Of 11 with no barrier, it gave a saddle in one. ", "Energies are electronic ones, extrapolated to no smearing, with no zero-point, thermal or entropy terms and no spin–orbit coupling. They hold for this slab and coverage, and the slab's size wasn't varied for this case.", "The usual search tries only some starts, at nearby pairs of sites, so for a dissociation it can miss a much easier route, such as an attack from another side or by a farther atom."], "doubts": ["The alloy is one random arrangement, with each layer half Ge and every dimer Si–Ge, whereas Ge gathers at a real face."], "reacting_bonds": {"mechanism_searched": "One C–F bond parts. The halves were drawn towards open atoms of the surface, but are free to end anywhere, or to part further.", "site_and_mechanism": "with F drawn to Ge and C to Si", "bonds_to_break": ["F77–C73"], "pairs_that_the_search_drew_together": ["Ge50–F77", "Si53–C73"]}, "outcome": "One saddle was found on the path. The lowest product found with no other bond of the gas parted is CH₃ (on 1 Si) + F (on 1 Si).", "values": [{"quantity": "barrier", "definition": "The energy of the saddle less that of the path's start.", "eV": {"r²SCAN+rVV10": 0.2, "HSE06-D3(BJ)": 0.33, "rev-vdW-DF2": 0.25, "RPBE": 0.36}, "agreement": "The slab's 3 methods with dispersion span 0.13 eV, or 65% of r²SCAN+rVV10's value.", "zero_point_term_to_add_eV": {"r²SCAN+rVV10": -0.06}}, {"quantity": "saddle's energy from the gas", "definition": "The energy of the saddle less that of the reactants apart. It's negative where the saddle lies below the gas's level.", "eV": {"r²SCAN+rVV10": -0.26, "HSE06-D3(BJ)": -0.01, "rev-vdW-DF2": -0.09, "RPBE": 0.53}, "agreement": "The slab's 3 methods with dispersion agree on the sign, and span 0.25 eV, or 96% of r²SCAN+rVV10's value. RPBE, without dispersion, has the opposite sign to r²SCAN+rVV10.", "zero_point_term_to_add_eV": {"r²SCAN+rVV10": -0.01}}, {"quantity": "reverse barrier", "definition": "The energy of the saddle less that of the path's end.", "eV": {"r²SCAN+rVV10": 2.94, "HSE06-D3(BJ)": 3.0, "rev-vdW-DF2": 2.65, "RPBE": 2.93}, "agreement": "The slab's 3 methods with dispersion span 0.35 eV, or 12% of r²SCAN+rVV10's value.", "zero_point_term_to_add_eV": {"r²SCAN+rVV10": -0.01}}, {"quantity": "largest rise", "definition": "Each method's own largest rise from one state to a later one, between the reactants and the products, among the states that it calculated. In r²SCAN+rVV10 it's from the path's start to the saddle.", "eV": {"r²SCAN+rVV10": 0.2, "HSE06-D3(BJ)": 0.33, "rev-vdW-DF2": 0.25, "RPBE": 0.53}, "agreement": "The slab's 3 methods with dispersion span 0.13 eV, or 65% of r²SCAN+rVV10's value.", "zero_point_term_to_add_eV": {"r²SCAN+rVV10": -0.06}}, {"quantity": "adsorption energy", "definition": "The energy of the path's start less that of the reactants apart. It's negative where the gas binds, before it reacts. Only places near the reacting sites were searched.", "eV": {"r²SCAN+rVV10": -0.45, "HSE06-D3(BJ)": -0.35, "rev-vdW-DF2": -0.34, "RPBE": 0.17}, "agreement": "The slab's 3 methods with dispersion agree on the sign, and span 0.11 eV, or 24% of r²SCAN+rVV10's value. RPBE, without dispersion, has the opposite sign to r²SCAN+rVV10.", "zero_point_term_to_add_eV": {"r²SCAN+rVV10": 0.04}}, {"quantity": "reaction energy", "definition": "The energy of the path's end less that of the reactants apart. It's negative where the step releases energy. The product is the minimum in which this path ends, and may not be the lowest.", "eV": {"r²SCAN+rVV10": -3.2, "HSE06-D3(BJ)": -3.02, "rev-vdW-DF2": -2.75, "RPBE": -2.4}, "agreement": "The slab's 3 methods with dispersion agree on the sign, and span 0.45 eV, or 14% of r²SCAN+rVV10's value. RPBE, without dispersion, has the same sign as r²SCAN+rVV10.", "zero_point_term_to_add_eV": {"r²SCAN+rVV10": 0.0}}, {"quantity": "reaction energy to the lowest product found", "definition": "The same equation's energy, to the product with one unpaired electron on each of the dangling bonds of Ge52 and Ge56, which was built by rule and relaxed by DFT. This case's series take this value.", "eV": {"r²SCAN+rVV10": -3.67, "HSE06-D3(BJ)": -3.45, "rev-vdW-DF2": -2.98, "RPBE": -2.65}, "agreement": "The slab's 3 methods with dispersion agree on the sign, and span 0.69 eV, or 19% of r²SCAN+rVV10's value. RPBE, without dispersion, has the same sign as r²SCAN+rVV10."}], "rate_constants": {"about": "log₁₀ of rates in s⁻¹ over one saddle at one site, by harmonic transition-state theory. Each takes its method's energies, and r²SCAN+rVV10's quantum vibrations of the atoms that the zero-point terms cover, with those under 50 cm⁻¹ raised to that. The spread is that of the methods with dispersion. It isn't the whole error, since tunnelling, other paths, anharmonic motion and the other atoms' entropy are left out. None is given where a barrier is too low for the theory, or from a molecule that the method binds by under 3kT. They haven't been checked against measurements, and aren't rates of growth or etching.", "tables": [{"of": "From the gas over the saddle. It's for a free site and an ideal gas at 1 Torr, and holds while adsorbed molecules mostly desorb again. None is given where they would mostly fill the site.", "rates": [{"celsius": 25, "log10_per_second": {"r²SCAN+rVV10": null, "HSE06-D3(BJ)": 2.0, "rev-vdW-DF2": 3.3, "RPBE": -7.2}}, {"celsius": 250, "log10_per_second": {"r²SCAN+rVV10": 4.4, "HSE06-D3(BJ)": 2.1, "rev-vdW-DF2": 2.8, "RPBE": -3.2}, "spread_in_decades": 2.3}, {"celsius": 600, "log10_per_second": {"r²SCAN+rVV10": 3.8, "HSE06-D3(BJ)": 2.4, "rev-vdW-DF2": 2.8, "RPBE": -0.8}, "spread_in_decades": 1.4}]}, {"of": "From the path's start over the saddle. The molecule can desorb instead, so this doesn't rank gases by how readily they react.", "rates": [{"celsius": 25, "log10_per_second": {"r²SCAN+rVV10": 9.8, "HSE06-D3(BJ)": 7.5, "rev-vdW-DF2": 8.9, "RPBE": null}, "spread_in_decades": 2.3}, {"celsius": 250, "log10_per_second": {"r²SCAN+rVV10": 10.9, "HSE06-D3(BJ)": 9.6, "rev-vdW-DF2": 10.4, "RPBE": null}, "spread_in_decades": 1.3}, {"celsius": 600, "log10_per_second": {"r²SCAN+rVV10": 11.6, "HSE06-D3(BJ)": 10.8, "rev-vdW-DF2": 11.3, "RPBE": null}, "spread_in_decades": 0.8}]}, {"of": "Backwards from the path's end over the saddle. ", "rates": [{"celsius": 25, "log10_per_second": {"r²SCAN+rVV10": -36.9, "HSE06-D3(BJ)": -37.9, "rev-vdW-DF2": -32.0, "RPBE": -36.7}, "spread_in_decades": 5.9}, {"celsius": 250, "log10_per_second": {"r²SCAN+rVV10": -15.4, "HSE06-D3(BJ)": -16.0, "rev-vdW-DF2": -12.7, "RPBE": -15.3}, "spread_in_decades": 3.3}, {"celsius": 600, "log10_per_second": {"r²SCAN+rVV10": -4.0, "HSE06-D3(BJ)": -4.4, "rev-vdW-DF2": -2.4, "RPBE": -4.0}, "spread_in_decades": 2.0}]}]}, "notes": ["In the potential, 1 of the 18 paths that were found reached the product with no saddle."], "states": {"about": "All of these are r²SCAN+rVV10's, unless a key names another method. An atom's number is its place in the cell, and a bonded neighbour is any atom within about 1.3 times the sum of the covalent radii, which at a saddle can be a mere contact. Energies count from the surface before the step, with any arriving gas far away. An imaginary wavenumber is from DFT's curvature along a direction that the optimiser's model gave, so its size is roughly a lower limit. Stiff vibrations are the harmonic ones above 1300 cm⁻¹, of the atoms around the reacting bonds alone. A slab's gap and edges are those of the whole thin slab at its k-points, surface states and underside included, so they aren't the material's own. Those points omit Γ, so they can overstate even the slab's gap, and serve only to compare states. Where a molecule has no bound empty level, its LUMO is a state of its box. The dipole is the whole cell's, and is positive where its positive end is on top. Bader's charges are left out where their basins were doubtful, and on a slab with covalent bonds between like atoms, where their signs can mislead. Hirshfeld's are on another scale, and are usually several times smaller. ", "in_order": [{"state": "the surface before the step", "is": "a minimum", "bonded_neighbours_Å": {"Ge50": "Si53 2.45, Si47 2.47, Si42 2.50", "Si53": "Ge46 2.36, Ge45 2.38, Ge50 2.45"}, "hirshfeld_charges_e": {"Ge50": -0.06, "Si53": 0.09}, "gap_eV": {"r²SCAN+rVV10": 0.57, "HSE06-D3(BJ)": 0.92}, "band_edges_from_the_vacuum_eV": {"r²SCAN+rVV10": {"highest_filled": -5.29, "lowest_empty": -4.72}, "HSE06-D3(BJ)": {"highest_filled": -5.42, "lowest_empty": -4.51}}, "dipole_e_Å": -0.19}, {"state": "the arriving gas", "is": "a molecule of CH₃F", "lengths_Å": {"F77–C73": 1.39}, "stiff_vibrations_per_cm": [1467, 1481, 1483, 3018, 3108, 3110], "bonded_neighbours_Å": {"C73": "H76 1.09, H74 1.09, H75 1.09, F77 1.39", "F77": "C73 1.39"}, "hirshfeld_charges_e": {"C73": 0.0, "F77": -0.14}, "homo_lumo_gap_eV": {"r²SCAN+rVV10": 8.3, "HSE06-D3(BJ)": 9.04}}, {"state": "the path's start", "is": "a minimum", "energy_eV": -0.45, "lengths_Å": {"F77–C73": 1.45, "Ge50–F77": 3.43, "Si53–C73": 3.06}, "stiff_vibrations_per_cm": [1424, 1451, 1455, 3051, 3167, 3191], "bonded_neighbours_Å": {"Ge50": "Si53 2.46, Si47 2.47, Si42 2.49", "Si53": "F77 2.10, Ge46 2.39, Ge45 2.40, Ge50 2.46", "C73": "H76 1.09, H75 1.09, H74 1.09, F77 1.45", "F77": "C73 1.45, Si53 2.10"}, "hirshfeld_charges_e": {"Ge50": -0.08, "Si53": 0.11, "C73": 0.02, "F77": -0.03}, "gap_eV": {"r²SCAN+rVV10": 0.59, "HSE06-D3(BJ)": 0.95}, "dipole_e_Å": 0.08, "other_bonds_since_the_reactants": "Si53–F77 formed"}, {"state": "the saddle", "is": "a saddle", "energy_eV": -0.26, "lengths_Å": {"F77–C73": 1.72, "Ge50–F77": 3.48, "Si53–C73": 3.01}, "imaginary_wavenumber_per_cm": 447, "stiff_vibrations_per_cm": [1387, 1396, 3088, 3270, 3285], "bonded_neighbours_Å": {"Ge50": "Si47 2.47, Si53 2.50, Si42 2.50", "Si53": "F77 1.82, Ge46 2.39, Ge45 2.40, Ge50 2.50", "C73": "H76 1.08, H74 1.08, H75 1.08, F77 1.72", "F77": "C73 1.72, Si53 1.82"}, "hirshfeld_charges_e": {"Ge50": -0.08, "Si53": 0.12, "C73": 0.03, "F77": -0.07}, "gap_eV": {"r²SCAN+rVV10": 0.58, "HSE06-D3(BJ)": 0.94}, "dipole_e_Å": 0.06}, {"state": "the path's end", "is": "a minimum", "energy_eV": -3.2, "lengths_Å": {"F77–C73": 4.33, "Ge50–F77": 3.37, "Si53–C73": 5.35}, "stiff_vibrations_per_cm": [1439, 1441, 3033, 3131, 3136], "bonded_neighbours_Å": {"Ge50": "Si47 2.45, Si42 2.48, Si53 2.52", "Si53": "F77 1.62, Ge46 2.40, Ge45 2.41, Ge50 2.52", "C73": "H76 1.09, H74 1.09, H75 1.09, Ge56 1.96", "F77": "Si53 1.62"}, "hirshfeld_charges_e": {"Ge50": -0.07, "Si53": 0.16, "C73": -0.18, "F77": -0.21}, "gap_eV": {"r²SCAN+rVV10": 0.51, "HSE06-D3(BJ)": 0.81}, "dipole_e_Å": -0.16, "other_bonds_since_the_reactants": "Si53–F77 and Ge56–C73 formed"}]}, "structures": {"about": "Positions in Å of the reacting groups and the atoms that hold them, with the vacuum along +z. The minima and saddles are r²SCAN+rVV10's. The slab is periodic in its plane, so two bonded atoms may be printed a cell apart.", "the path's start": "Si42 7.02 6.87 13.86; Ge45 9.58 4.19 13.87; Ge46 12.46 7.07 14.00; Si47 9.64 9.49 14.00; Ge50 8.63 7.83 15.52; Si53 10.38 6.24 14.84; Ge56 14.21 2.15 15.53; C73 11.86 4.50 16.88; H74 12.75 4.82 16.35; H75 11.41 3.62 16.43; H76 12.03 4.39 17.95; F77 10.89 5.57 16.76", "the saddle": "Si42 7.06 6.89 13.90; Ge45 9.59 4.20 13.86; Ge46 12.44 7.06 13.97; Si47 9.65 9.47 14.02; Ge50 8.70 7.80 15.56; Si53 10.47 6.14 14.97; Ge56 14.16 2.21 15.44; C73 12.23 4.20 16.47; H74 12.97 4.73 15.87; H75 11.63 3.45 15.98; H76 12.42 4.09 17.52; F77 11.05 5.44 16.55", "the path's end": "Si42 7.06 6.91 13.91; Ge45 9.63 4.25 13.92; Ge46 12.41 7.04 14.02; Si47 9.65 9.48 14.01; Ge50 8.69 7.82 15.54; Si53 10.51 6.12 15.16; Ge56 14.29 2.14 15.14; C73 13.89 2.43 17.04; H74 13.18 3.25 17.13; H75 13.46 1.52 17.47; H76 14.81 2.68 17.57; F77 10.97 5.58 16.62"}, "run_times": ["search for the step's paths with the learned potential PET-MAD and D3(BJ) (77 atoms): 2,136 s on 16 vCPUs (AMD EPYC).", "starts for a second search with the learned potential PET-MAD and D3(BJ) (77 atoms): 204 s on 8 vCPUs (AMD EPYC).", "searches for saddles and their ends with a learned potential, and not DFT (77 atoms): 40 s on one shared H100.", "r²SCAN+rVV10 relaxation in VASP, with the learned potential PET-MAD choosing the steps (72 atoms): 555 s on 16 vCPUs (AMD EPYC).", "r²SCAN+rVV10 single point in VASP, after a rough start in RPBE, 12 runs (72 to 77 atoms): 871 to 2,556 s each on 32 vCPUs (AMD EPYC, Intel Xeon).", "r²SCAN+rVV10 relaxation of a molecule in VASP, with the learned potential PET-MAD choosing the steps (5 atoms): 391 s on 8 vCPUs (AMD EPYC).", "r²SCAN+rVV10 single point of a molecule in VASP, after a rough start in RPBE (5 atoms): 122 s on 8 vCPUs (AMD EPYC).", "r²SCAN+rVV10 search for saddles and their ends in VASP, with the learned potential PET-MAD choosing the steps (77 atoms): 10,755 s on 32 vCPUs (AMD EPYC).", "r²SCAN+rVV10 relaxation in VASP, with the learned potential PET-MAD choosing the steps, 9 runs (77 to 79 atoms): 260 to 1,982 s each on 32 vCPUs (AMD EPYC, Intel Xeon).", "search for the lowest product with the learned potential PET-MAD and D3(BJ) (77 atoms): 327 s on 16 vCPUs (AMD EPYC).", "first guesses at the step's saddles with the learned potential PET-MAD and D3(BJ) (77 atoms): 299 s on 16 vCPUs (AMD EPYC).", "relaxations with a learned potential, and not DFT (77 atoms): 37 s on one shared H100.", "checks of the proposed structures with the learned potential PET-MAD and D3(BJ) (77 atoms): 20 s on 8 vCPUs (AMD EPYC).", "rev-vdW-DF2 single point in VASP, after a rough start in RPBE (77 atoms): 351 s on 32 vCPUs (Intel Xeon).", "RPBE single point in VASP, after a rough start in RPBE (77 atoms): 299 s on 32 vCPUs (AMD EPYC).", "HSE06-D3(BJ) single point in VASP, after a rough start in RPBE, 5 runs (72 to 77 atoms): 802 to 6,599 s each on 32 vCPUs (AMD EPYC, Intel Xeon).", "rev-vdW-DF2 single point of a molecule in VASP, after a rough start in RPBE (5 atoms): 35 s on 8 vCPUs (AMD EPYC).", "RPBE single point of a molecule in VASP, after a rough start in RPBE (5 atoms): 16 s on 8 vCPUs (AMD EPYC).", "HSE06-D3(BJ) single point of a molecule in VASP, after a rough start in RPBE (5 atoms): 29 s on 8 vCPUs (AMD EPYC).", "rev-vdW-DF2 single point in VASP, after a rough start in RPBE, 4 runs (72 to 77 atoms): 641 to 1,301 s each on 16 vCPUs (AMD EPYC, Intel Xeon).", "RPBE single point in VASP, after a rough start in RPBE, 4 runs (72 to 77 atoms): 387 to 589 s each on 16 vCPUs (AMD EPYC, Intel Xeon).", "r²SCAN+rVV10 force constants by finite differences in VASP, 4 runs (72 to 77 atoms): 3,718 to 6,248 s each on 32 vCPUs (AMD EPYC, Intel Xeon).", "r²SCAN+rVV10 force constants by finite differences in VASP (5 atoms): 581 s on 8 vCPUs (AMD EPYC)."]}